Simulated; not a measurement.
{"formula": "Pb", "space_group": "Fm-3m", "property": "relaxed structure and ground state", "method": {"name": "revPBE+D3", "program": "dft", "in_general": "The crystal is relaxed with density functional theory in a plane-wave PAW code, using revPBE+D3, with spin. That is revPBE, a GGA functional, with the D3(BJ) correction for dispersion forces. DFT starts from a learned potential's guess (PET-MAD or PET-OMat) where that lies near the starting structure, and from the starting structure too where the guess goes far. A few collinear magnetic orders are tried wherever a moment survives, and the relaxation keeps the starting symmetry unless such an order lowers it. All this is at 0 K, for perfectly ordered crystals, without zero-point energy, spin–orbit coupling or a Hubbard U."}, "structure": {"cell": {"a": 4.937}, "sites": [["Pb", "4a", 0, 0, 0]], "relaxed_in": "revPBE+D3", "starting_structure": "a measured one from the Crystallography Open Database", "before_relaxation": {"space_group": "Fm-3m", "cell": {"a": 4.95}, "sites": [["Pb", "4a", 0, 0, 0]]}}, "values": {"volume_Å3_per_atom": 30.08, "density_g_per_cm3": 11.44, "formation_energy_eV_per_atom": 0.0, "band_gap_eV": 0.0, "magnetic_order": "none"}, "measured": ["Measured at an unlisted temperature: a = 4.950 Å (Bouad et al., Journal of Solid State Chemistry 173, 189, 2003; COD 1531228). The relaxed volume is 0.8% smaller."], "notes_on_the_results": {"notes": ["Relaxed Pb: space group Fm-3m, 1 atom in the primitive cell, 30.08 Å³ per atom, 11.44 g/cm³", "Neighbours: Pb has 12 Pb at 3.49 Å [cuboctahedron].", "Formation energy: 0.000 eV per atom, from fcc Pb (space group Fm-3m).", "Magnetism: no moments survive from a start with parallel spins.", "Band gap (revPBE+D3): none, so it is a metal. The density of states at the Fermi level, averaged over about 0.1 eV, is 0.50 per eV per atom."]}, "run_times": {"this_calculation": ["revPBE+D3 single point (1 atom, 7×7×7 k-mesh, spin-polarised): 2 s on 4 vCPUs (AMD EPYC).", "revPBE+D3 relaxation, 2 runs (1 atom): 3 s (19×19×19 k-mesh, 3 steps) and 5 s (14×14×14 k-mesh, 5 steps) on 4 vCPUs (AMD EPYC).", "revPBE+D3 single point with band energies (1 atom, 11×11×11 k-mesh, bands at 232 k-points): 2 s on 4 vCPUs (AMD EPYC).", "s-dftd3, D3 dispersion energies at several volumes (1 atom): 1 s on 4 vCPUs (AMD EPYC).", "Together these used 52 vCPU-seconds."]}}